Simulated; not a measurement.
{"formula": "Zn(NH3)CO3", "space_group": "Pna2_1", "property": "point defect", "of": {"defect": "H vacancy", "site": ["H", "4a", 0.11, 0.4654, 0.2861]}, "method": {"name": "r²SCAN+rVV10 supercell at one k-point, searched from several starting structures in PBEsol, corrected for its size, and set against HSE06's band edges", "program": "VASP 6.6.1, with our DFT code for the band edges and the permittivity, and pydefect 0.10.1 for the correction"}, "notes": ["Only the nearest neighbours are listed, so longer bonds may be left out.", "The remaining notes are on the crystal's structure and ground state.", "The gap in r²SCAN+rVV10 is typically 20 to 30% too narrow, by our tests."], "caution": "Some of these results are doubtful; see the notes after them.", "structure": {"cell": {"a": 9.197, "b": 7.544, "c": 5.256}, "sites": [["Zn", "4a", 0.1426, 0.1825, 0], ["C", "4a", 0.122, 0.8616, 0.2578], ["O", "4a", 0.0148, 0.1065, 0.7241], ["O", "4a", 0.1606, 0.7188, 0.3731], ["O", "4a", 0.218, 0.9687, 0.1745], ["N", "4a", 0.0607, 0.3455, 0.2605], ["H", "4a", 0.0446, 0.6304, 0.7112], ["H", "4a", 0.0612, 0.2818, 0.4321], ["H", "4a", 0.11, 0.4654, 0.2861]], "relaxed_in": "r²SCAN+rVV10", "starting_structure": "a calculated one from the Materials Project"}, "values": {"stable_charges": null, "transition_levels": null, "formation_energy_with_fermi_level_at_valence_band_top_eV": null, "formation_energy_with_fermi_level_in_mid_gap_eV": null}, "ground_state": {"method": "r²SCAN+rVV10", "program": "our DFT code", "energy_above_hull_meV_per_atom": 3, "magnetic_order": "none"}, "notes_on_the_results": {"notes": ["Charges from +1 to −1 were calculated, in a supercell of 72 atoms whose images lie 9.2 Å apart. There, at one mean-value k-point, away from Γ, VASP relaxed six defect structures with PBEsol, and then, with r²SCAN+rVV10, the best at each charge that the defect held. A relaxation stops, often at its first step in the second functional, once it is predicted to gain under 4 meV more in the first or 8 meV in the second, and that gain is counted. One that runs out of steps may have up to 50 meV left. The size correction (after Kumagai and Oba) uses a static permittivity of 4.5 to 5.2 by axis. Of three sites it is on the one that is lowest at a charge of −1, by 0.03 and 0.04 eV in PBEsol. Its other charges were started only there, and on another site its levels may differ.", "The band edges are HSE06's, by our DFT code, 5.8 eV apart. Aligned by the mean electrostatic potential, HSE06's valence-band top lies 0.92 eV below r²SCAN+rVV10's, and its conduction-band bottom 0.55 eV above r²SCAN+rVV10's, whose gap is 4.33 eV with the supercell's settings. Unless it is said below, a deep level stays put while those edges move, so its depth changes by that edge's shift.", "The defect's levels aren't settled, since at a charge of +1 the whole cell rearranged. Started from the same rearrangement, the perfect supercell gains nothing that matters in PBEsol, so the rearrangement is the defect's own, and reaches too far for this cell.", "The study goes on without counting those runs of the defect, so none of the numbers below is settled. That leaves no calculated state at a charge of +1, though one there may be stable. It may lie far lower, so any formation energy below may be far too high, and any charge beyond those that were calculated is a guess. As the Fermi level rises through the gap, the defect's charge goes from 0 to −1. (0/−1) lies 2.80 eV above the valence-band top and 3.01 eV below the conduction-band bottom. A missing state could only deepen the acceptor level.", "At a charge of −1, its nearest N (at first 1.02 Å away) moves about 0.4 Å inwards. At a charge of 0, with one unpaired electron and 88% of the atoms' spin on one N, one H atom nearby moves 1.0 Å, to lie between two empty sites, and then has 1 N at 1.03 Å.", "Formation energy, not settled: 2.12 eV with the Fermi level in mid-gap (2.22 eV at the valence-band top and −0.78 eV at the conduction-band bottom), with a chemical potential, counted from the element at 0 K, of −0.43 eV for H, in equilibrium with elemental C, solid ZnO from the Materials Project, solid ZnCO₃ from the Materials Project, solid NH₄CH₂O₂N from the Materials Project and solid (NH₄)₂CO₃·H₂O from OQMD. By these energies the crystal can't form from H₂, N₂ and O₂ at 1000 K and 1 bar (−0.71 eV for H, −1.03 eV for N and −1.10 eV for O), so, of the growths that its competing phases allow, the one that needs the least of those gases is taken, whether or not it is the best. Where the energy is below zero, the defect would form until it had moved the Fermi level. These energies put the crystal 3 meV per atom above its competing phases of other formulas, which is within the functional's error, so it is taken as level with them, which narrows the chemical potentials' range or fixes them.", "At a charge of 0 the defect can capture an electron from the conduction-band bottom, which frees 3.01 eV. Its luminescence isn't settled, since its levels aren't, so these numbers are only for information. The atoms then move, by 6.1 amu^½ Å in mass-weighted distance, and give 1.13 eV to phonons, so the emission peaks at 1.87 eV. Of that relaxation, 0.42 eV is the correction for the cell's size, mostly for the ions' polarisation beyond it. The motion and its forces are only those within the cell. By the forces that set off that motion, the phonons' mean energy is 91 meV, and so the Huang–Rhys factor is 12. That makes the band 0.76 eV wide at half its height in the cold, and 0.78 eV at 300 K. The two states' parabolas cross 0.77 eV up, which is the classical barrier to capture without light. Any error in HSE06's gap passes into these energies.", "At a charge of +1 at least one starting structure didn't settle, or rearranged the whole cell, and is left out.", "These further numbers aren't settled. A state at a charge of +1 isn't counted, since the whole cell rearranged. If it is counted, then by r²SCAN+rVV10's own states, at +1, 0 and −1, (+1/0) lies 1.13 eV above the valence-band top."], "on_the_method": {"known_error": "This sort of defect wasn't checked systematically, but donors' levels deeper than 0.1 eV were 0.4 eV from measured ones on average, and anion vacancies' 0.6 eV; formation energies were 0.5 eV off for Schottky and Frenkel pairs, nearly all in halides, and a like calculation of neutral oxygen vacancies was 0.8 eV off."}}, "run_times": {"this_property": ["Our DFT code, r²SCAN single point (36 atoms, 45 k-points): 16 s on 4 vCPUs (AMD EPYC).", "Our DFT code, r²SCAN single point (36 atoms, 120 k-points): 16 s on 16 vCPUs (AMD EPYC).", "Our DFT code, r²SCAN single point with band energies (36 atoms, 45 k-points, bands at 54 k-points): 19 s on 16 vCPUs (AMD EPYC).", "Our DFT code, r²SCAN single point with band energies (36 atoms, 45 k-points, bands at 4 k-points): 25 s on 4 vCPUs (AMD EPYC).", "Our DFT code, HSE06 single point (36 atoms, 18 k-points): 58 s on 16 vCPUs (AMD EPYC).", "Our DFT code, r²SCAN single point with band energies (36 atoms, 64 k-points, bands at 4 k-points): 11 s on 16 vCPUs (AMD EPYC).", "Our DFT code, r²SCAN DFPT Γ-point phonons, permittivity and Born charges with their ground state (36 atoms, 45 k-points, further k-points of its own for the field's response): 84 s on 16 vCPUs (AMD EPYC).", "pydefect, finite-size charge corrections, 8 runs: 2 to 3 s each on 4 vCPUs, summing to 17 s.", "Its runs, timed or not, include those on the perfect crystal, and any on an element, but not those behind its hull of competing phases."]}}